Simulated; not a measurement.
{"material": "amorphous SiO₂/largely crystalline HfO₂ with an oxide layer of Dy, at 10.9×10¹⁴ cations/cm²", "family": "thinner and thicker dipole layers between amorphous silica and largely crystalline hafnia", "design": {"dopant": "Dy", "codopant": null, "share": 50, "cations": 12}, "added_cations_1e14_per_cm2": {"Dy": 10.88}, "method": "Learned potentials made this structure. NEP89 quenched the two films, and PET-MAD relaxed them, and then, with every mass set to 25 u, melted the middle of the stack at 5000 K, held it at 3200 K for 4.5 ps, cooled it to 1400 K in 9 ps and then to 100 K, and relaxed it. r²SCAN in our DFT code at 500 eV (PAW, Γ point, dipole correction) then relaxed it for up to 12 steps, towards 0.12 eV/Å. Atoms tagged 0 stayed where the potentials put them, and those tagged 2 moved as one body. The undoped stacks' and crystalline oxides' values were calculated beforehand in our DFT code, with the same PAW files. A threshold shift is the vacuum step of a blank, which is the same stack with a layer of HfO₂, less this stack's. The learned potential is poor for open 4f shells, so it melted Y in place of Dy, and only the DFT relaxation tells the two apart. There Dy is trivalent, with its 4f electrons held in the core, so their levels are left out of the gap. The blank's layer has as many cations as this one. What HSE06 adds to the blank is taken from a blank with eight. No cell was tested for whether bonds still join the silica to the hafnia.", "check_against_measurements": "At this dose the method failed its check. With La, Al and Y, mean shifts from the blank were 0.37 V off, where predicting no shift gives 0.29, though the three came out in the measured order. From the stack with no layer, which wasn't the check's zero, they were 0.20 V off. The measured values were interpolated or scaled from other doses, and the other elements and quantities are unchecked at this one. Measured with Dy alone, in other stacks: about −0.25 V from a 1 nm cap, of which an unknown share reached the interface (Van Elshocht et al., Journal of Vacuum Science and Technology B 27, 209, 2009).", "limits": "There is no silicon channel, gate metal or fixed charge, and the layer was put at the interface by hand. The potentials have no explicit long-range electrostatics. PET-MAD's energies favour large dipoles more than r²SCAN's do, so it probably exaggerates differences between layers. The slab's free faces can set its gap. The melt's height is fixed by an assumed volume for each oxide, which the added thickness mostly repeats.", "note": "This is one small glass. Its step scatters from glass to glass by 0.6 to 1.2 V, depending on the layer, so only the mean of many is a prediction. A state's shares are as our DFT code divides it among the atoms, and another division would give other shares.", "caution": "Some of these results are doubtful; see the notes after them.", "zero_of_the_shifts": "The blank only adds HfO₂ to HfO₂, which should shift nothing, yet its vacuum step lies 0.41 ± 0.05 V from that of the stack with no layer, for an unknown cause. So the zero of these shifts is unsure by about that much, and those from the blank were mostly more negative than the measured ones.", "threshold_shift_of_all_cells_V": {"mean": -0.648, "standard_error": 0.07, "cells": 127, "mean_from_the_stack_with_no_layer": -0.243}, "r2SCAN": {"vacuum_step_hafnia_less_silica_eV": -0.002, "slab_gap_eV": 3.545, "highest_filled_state_shares": {"Si": 0.01, "O": 0.94, "Hf": 0.01, "Dy": 0.04}, "lowest_empty_state_shares": {"Si": 0.39, "O": 0.56, "Hf": 0.0, "Dy": 0.05}, "threshold_shift_V": -1.612, "largest_force_left_eV_per_angstrom": 0.595, "dopants": {"Dy": {"effective_coordination_number": 5.45, "oxygen_bond_angstrom": 2.259, "share_of_its_oxygens_on_Si": 0.38, "share_of_its_oxygens_on_Hf": 0.55}}, "Si_O_Si_bridges": 41, "oxygens_on_one_Si": 13, "O_O_bonds": 0}, "structure_from_the_learned_potentials": {"cell_angstrom": [10.5, 10.5, 31.0], "elements": "Si O Si O O Si Si O Si O O O O Si O Si O O O O Si O Si O O Si Si Si O O O O Si O O Si O O O Si O O O Si O Si O O O O O O O Si Si O O O O O O O Si Si Si O Si O O Si O O Hf Hf Hf Hf Hf O O O Hf Hf O Hf Hf O O O O O O Hf O O O O O O Hf Hf O Hf O O O O O O Hf O O O Hf O Hf O Hf Hf O O O O O Hf O Hf O O O O O Hf Hf O Hf Hf O O O O O O O O O O O Dy O Dy O O Dy O Dy Dy O O Dy O O O O O O Dy O Dy Dy Dy O Dy O Dy", "tags": "111100101001000000000101111000010101001010100010101100110001111111110011222122222111221121121212111112121112121222121121221212121221122121112122111111111111111111111111111111", "positions_angstrom": [[7.102, 4.746, 9.369], [5.235, 2.334, 12.309], [0.372, 10.226, 12.375], [1.461, 0.244, 13.449], [0.617, 8.298, 5.954], [5.634, 7.336, 8.635], [4.7, 3.07, 10.995], [6.863, 6.361, 9.085], [8.222, 1.386, 12.13], [8.092, 10.269, 8.031], [0.619, 5.64, 6.09], [4.89, 7.779, 10.013], [3.835, 1.949, 5.464], [0.667, 4.243, 6.92], [4.625, 6.351, 7.809], [8.202, 0.136, 6.436], [4.425, 3.103, 7.706], [7.179, 9.641, 5.624], [0.771, 4.534, 8.519], [8.822, 2.155, 8.665], [4.677, 1.736, 8.544], [5.818, 4.01, 10.156], [8.435, 2.931, 7.298], [10.185, 8.827, 12.59], [9.267, 5.68, 12.759], [2.616, 7.134, 13.39], [4.192, 7.547, 15.782], [1.352, 7.004, 6.55], [7.817, 1.752, 6.313], [5.42, 7.312, 5.463], [9.778, 3.491, 6.598], [9.727, 0.917, 12.609], [3.579, 0.453, 6.107], [10.232, 6.385, 10.228], [2.006, 3.444, 6.488], [3.818, 8.618, 10.894], [9.753, 10.49, 5.956], [1.272, 7.04, 8.184], [2.811, 9.146, 9.635], [5.799, 8.831, 6.029], [2.772, 7.938, 11.939], [2.869, 7.014, 6.002], [3.328, 6.295, 16.294], [7.788, 0.97, 9.079], [6.238, 1.427, 8.868], [0.658, 9.84, 6.452], [8.416, 4.621, 10.342], [2.009, 0.063, 5.898], [0.564, 4.3, 11.477], [0.725, 9.852, 8.061], [7.999, 0.74, 10.655], [7.202, 0.492, 13.107], [3.978, 0.544, 7.685], [3.627, 3.347, 6.31], [7.453, 0.399, 14.768], [0.708, 10.405, 10.716], [5.976, 8.555, 7.622], [4.214, 4.76, 5.711], [7.401, 4.099, 7.821], [1.34, 7.322, 14.359], [5.981, 10.461, 15.206], [4.047, 1.922, 9.993], [9.654, 5.215, 11.255], [0.993, 5.935, 9.313], [2.138, 4.838, 11.551], [2.289, 5.821, 10.253], [1.399, 9.765, 9.479], [7.974, 1.896, 15.238], [4.566, 9.791, 5.546], [4.319, 6.324, 6.206], [3.311, 3.78, 11.401], [4.543, 9.818, 11.625], [6.853, 4.452, 24.005], [9.44, 2.698, 25.104], [4.19, 9.701, 25.097], [2.501, 4.57, 20.249], [9.442, 9.698, 25.101], [8.293, 0.952, 25.529], [5.444, 6.199, 23.521], [2.722, 6.201, 23.716], [1.606, 4.452, 24.008], [5.153, 6.209, 21.314], [1.279, 4.457, 21.907], [10.404, 2.609, 21.428], [9.439, 6.197, 25.103], [5.484, 4.454, 25.48], [9.093, 9.588, 19.697], [8.167, 4.492, 17.97], [0.234, 7.954, 25.47], [3.704, 6.213, 19.744], [3.961, 4.602, 21.672], [1.606, 7.952, 24.0], [0.173, 0.452, 16.873], [8.292, 4.452, 25.532], [4.039, 0.845, 21.384], [0.233, 4.447, 25.478], [6.612, 4.553, 21.778], [1.351, 0.964, 21.846], [2.49, 7.882, 20.03], [7.031, 6.037, 17.048], [6.764, 2.658, 19.675], [6.855, 7.946, 24.002], [1.823, 7.923, 18.133], [2.719, 2.704, 23.72], [5.722, 4.436, 16.98], [10.148, 7.76, 16.338], [6.447, 9.649, 19.799], [0.195, 2.694, 23.522], [2.591, 1.058, 20.034], [7.974, 6.197, 23.71], [6.576, 7.906, 21.809], [5.44, 2.71, 23.521], [6.856, 0.951, 24.002], [2.719, 9.702, 23.709], [10.472, 9.685, 21.38], [5.482, 0.953, 25.469], [7.874, 0.849, 20.048], [5.227, 9.72, 21.397], [8.293, 7.944, 25.529], [9.294, 4.323, 21.497], [7.969, 2.703, 23.715], [3.043, 7.955, 25.527], [9.289, 0.874, 21.579], [4.19, 2.703, 25.106], [3.745, 9.859, 19.114], [1.604, 0.951, 24.002], [9.299, 7.995, 21.646], [3.043, 0.95, 25.528], [1.804, 4.369, 17.909], [0.192, 9.702, 23.516], [5.484, 7.952, 25.473], [7.822, 7.867, 20.123], [7.869, 4.495, 20.032], [3.042, 4.455, 25.537], [4.191, 6.202, 25.106], [10.355, 6.192, 21.452], [5.442, 9.697, 23.514], [1.201, 6.196, 19.989], [1.342, 8.002, 21.798], [3.787, 2.999, 19.623], [0.199, 6.197, 23.523], [3.744, 9.077, 16.253], [0.233, 0.946, 25.476], [7.966, 9.699, 23.72], [5.715, 7.462, 16.316], [4.017, 7.544, 14.13], [6.487, 6.113, 19.736], [3.821, 3.365, 17.482], [7.682, 7.808, 18.028], [9.13, 9.349, 17.388], [1.324, 9.883, 19.83], [4.062, 8.076, 21.39], [10.38, 1.142, 14.889], [1.296, 2.751, 20.002], [7.015, 2.605, 17.355], [8.736, 4.053, 14.301], [8.186, 2.918, 12.511], [6.652, 0.855, 21.784], [9.637, 7.567, 14.25], [2.31, 1.536, 17.952], [7.606, 0.512, 17.902], [5.083, 1.609, 17.249], [9.29, 2.412, 19.532], [8.679, 9.874, 15.082], [9.012, 6.227, 19.917], [5.523, 9.968, 17.574], [8.108, 5.845, 15.376], [2.116, 9.895, 17.411], [1.302, 6.34, 16.854], [0.382, 2.67, 17.89], [2.479, 5.575, 12.933], [5.236, 2.768, 21.328], [10.403, 3.186, 15.536], [4.855, 0.501, 13.268]]}, "structure_after_r2SCAN": {"cell_angstrom": [10.5, 10.5, 31.0], "elements": "Si O Si O O Si Si O Si O O O O Si O Si O O O O Si O Si O O Si Si Si O O O O Si O O Si O O O Si O O O Si O Si O O O O O O O Si Si O O O O O O O Si Si Si O Si O O Si O O Hf Hf Hf Hf Hf O O O Hf Hf O Hf Hf O O O O O O Hf O O O O O O Hf Hf O Hf O O O O O O Hf O O O Hf O Hf O Hf Hf O O O O O Hf O Hf O O O O O Hf Hf O Hf Hf O O O O O O O O O O O Dy O Dy O O Dy O Dy Dy O O Dy O O O O O O Dy O Dy Dy Dy O Dy O Dy", "tags": "111100101001000000000101111000010101001010100010101100110001111111110011222122222111221121121212111112121112121222121121221212121221122121112122111111111111111111111111111111", "positions_angstrom": [[7.101, 4.742, 9.369], [5.248, 2.276, 12.382], [0.449, 10.386, 12.236], [1.523, 0.378, 13.334], [0.617, 8.298, 5.954], [5.634, 7.336, 8.635], [4.74, 3.022, 11.069], [6.863, 6.361, 9.085], [8.296, 1.51, 12.018], [8.092, 10.269, 8.031], [0.619, 5.64, 6.09], [4.924, 7.79, 10.009], [3.835, 1.949, 5.464], [0.667, 4.243, 6.92], [4.625, 6.351, 7.809], [8.202, 0.136, 6.436], [4.425, 3.103, 7.706], [7.179, 9.641, 5.624], [0.771, 4.534, 8.519], [8.822, 2.155, 8.665], [4.677, 1.736, 8.544], [5.858, 3.987, 10.205], [8.435, 2.931, 7.298], [10.243, 8.983, 12.303], [9.358, 5.77, 12.62], [2.597, 7.19, 13.242], [4.246, 8.02, 15.443], [1.352, 7.004, 6.55], [7.817, 1.752, 6.313], [5.42, 7.312, 5.463], [9.778, 3.491, 6.598], [9.837, 1.112, 12.414], [3.579, 0.453, 6.107], [10.329, 6.396, 10.214], [2.006, 3.444, 6.488], [3.871, 8.67, 10.873], [9.753, 10.49, 5.956], [1.272, 7.04, 8.184], [2.91, 9.228, 9.582], [5.799, 8.831, 6.029], [2.737, 7.949, 11.78], [2.869, 7.014, 6.002], [3.253, 7.164, 16.353], [7.788, 0.97, 9.079], [6.238, 1.427, 8.868], [0.658, 9.84, 6.452], [8.474, 4.66, 10.245], [2.009, 0.063, 5.898], [0.597, 4.241, 11.387], [0.725, 9.852, 8.061], [8.02, 0.726, 10.623], [7.357, 0.592, 13.016], [3.978, 0.544, 7.685], [3.627, 3.347, 6.31], [7.775, 0.566, 14.625], [0.889, 10.638, 10.62], [5.976, 8.555, 7.622], [4.214, 4.76, 5.711], [7.401, 4.099, 7.821], [1.353, 7.552, 14.186], [6.4, 10.486, 15.144], [4.078, 1.938, 10.005], [9.718, 5.199, 11.163], [1.065, 5.922, 9.302], [2.163, 4.799, 11.517], [2.387, 5.726, 10.186], [1.503, 9.86, 9.435], [8.168, 2.118, 14.998], [4.566, 9.791, 5.546], [4.319, 6.324, 6.206], [3.365, 3.762, 11.507], [4.645, 9.774, 11.69], [7.107, 4.958, 23.568], [9.695, 3.205, 24.667], [4.444, 10.208, 24.66], [2.758, 5.08, 19.757], [9.697, 10.205, 24.664], [8.548, 1.459, 25.092], [5.698, 6.706, 23.084], [2.976, 6.707, 23.279], [1.861, 4.958, 23.571], [5.354, 6.714, 20.867], [1.55, 5.036, 21.428], [10.63, 3.119, 21.024], [9.694, 6.704, 24.666], [5.738, 4.961, 25.043], [9.366, 10.028, 19.348], [8.314, 4.946, 17.538], [0.488, 8.46, 25.033], [3.91, 6.746, 19.299], [4.212, 5.092, 21.191], [1.861, 8.458, 23.563], [0.451, 0.883, 16.537], [8.546, 4.958, 25.095], [4.324, 1.254, 20.744], [0.487, 4.954, 25.041], [6.864, 5.03, 21.318], [1.614, 1.544, 21.448], [2.715, 8.449, 19.471], [7.141, 6.458, 16.691], [6.982, 3.099, 19.254], [7.11, 8.453, 23.565], [1.373, 8.743, 17.701], [2.974, 3.21, 23.283], [5.84, 4.88, 16.628], [9.91, 7.682, 16.11], [6.707, 10.126, 19.464], [0.449, 3.2, 23.085], [2.752, 1.612, 19.619], [8.228, 6.704, 23.273], [6.798, 8.38, 21.401], [5.695, 3.216, 23.083], [7.111, 1.458, 23.565], [2.974, 10.209, 23.271], [10.717, 10.147, 20.978], [5.737, 1.46, 25.032], [8.126, 1.316, 19.652], [5.488, 10.17, 21.043], [8.548, 8.451, 25.092], [9.556, 4.855, 21.07], [8.223, 3.21, 23.278], [3.297, 8.462, 25.09], [9.56, 1.358, 21.161], [4.444, 3.21, 24.669], [3.943, 9.854, 18.416], [1.858, 1.458, 23.565], [9.543, 8.444, 21.258], [3.297, 1.456, 25.09], [2.01, 4.72, 17.474], [0.446, 10.209, 23.079], [5.738, 8.458, 25.036], [8.046, 8.335, 19.739], [8.123, 4.96, 19.619], [3.297, 4.961, 25.1], [4.446, 6.708, 24.669], [10.65, 6.696, 20.963], [5.697, 10.204, 23.076], [1.399, 6.677, 19.326], [1.596, 8.428, 21.276], [4.015, 3.491, 19.169], [0.453, 6.703, 23.086], [3.928, 9.675, 15.296], [0.488, 1.453, 25.039], [8.22, 10.205, 23.283], [5.734, 7.926, 16.086], [4.072, 7.447, 13.896], [6.713, 6.609, 19.307], [4.007, 3.71, 17.023], [7.74, 8.433, 17.657], [9.659, 9.591, 17.116], [1.654, 10.41, 19.54], [4.266, 8.598, 20.917], [10.538, 1.542, 14.594], [1.51, 3.261, 19.584], [7.145, 2.945, 17.005], [8.662, 4.287, 14.136], [8.228, 3.055, 12.335], [6.895, 1.363, 21.386], [9.651, 7.715, 13.983], [2.532, 1.942, 17.568], [7.926, 0.932, 17.585], [5.256, 1.97, 16.722], [9.495, 2.957, 19.166], [9.083, 10.145, 14.87], [9.258, 6.72, 19.439], [5.998, 10.029, 17.284], [7.931, 6.182, 14.914], [2.48, 10.369, 16.843], [1.219, 6.75, 16.823], [0.551, 3.063, 17.482], [2.352, 5.62, 12.878], [5.474, 3.244, 20.881], [10.444, 3.594, 15.284], [4.975, 0.39, 13.414]]}, "notes_on_the_results": {"known_limit": "Where our DFT code holds a lanthanide's 4f shell in the core, it uses pslibrary's PAW files with an added f projector. That projector was set by agreement with VASP, so a repeat in VASP isn't wholly independent. "}, "run_times": ["melt and quench of 2 cells with the learned potential PET-MAD, 64 runs (174 atoms): 2,479 to 5,408 s each on 4 vCPUs (AMD EPYC, Intel Xeon).", "r²SCAN relaxation in our DFT code, 127 runs (174 atoms): 151 to 1,354 s each on 16 vCPUs (AMD EPYC, Intel Xeon).", "HSE06 single point in our DFT code, 4 runs (174 atoms): 646 to 1,273 s each on 16 vCPUs (AMD EPYC, Intel Xeon)."]}